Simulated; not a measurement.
{"step": "Ru(acac)* + H* → Ru* + Hacac*", "abbreviations": {"Hacac": "acetylacetone (enol), C5H8O2", "acac": "acetylacetonate, C5H7O2"}, "face": "RuAl(100)", "about": "Part of a network of reactions for the thermal atomic layer deposition of RuAl on itself. The slab was cut from the crystal at rev-vdW-DF2's lattice (a = 2.993 Å), and is 8.8 Å thick, with its lowest 57% of atoms held and Al outermost. In rev-vdW-DF2 it had the lowest surface energy of 8 endings of 5 low-index faces that aren't polar, each in its smallest cell, at chemical potentials midway between those of the film's equilibria with its two neighbouring solids. In rev-vdW-DF2's tests of this slab with Cl, CO and an adatom, a finer k-mesh than the energies' moved an energy of adsorption by up to 0.02 eV (0.9%), a wider cell (where the site was the same) by 0.02 eV (0.9%), and more held layers by 0.02 eV (1.2%), where the percentages are of those energies' mean size.", "method": "Plane-wave PAW DFT in our DFT code. rev-vdW-DF2 made the structures and vibrations, from starts that learned potentials proposed, and r²SCAN+rVV10, optB88-vdW and RPBE are single points on those structures. optB88-vdW is close kin to rev-vdW-DF2, so their agreement shows little, and RPBE has no dispersion, so it binds large fragments too weakly. A star marks what is adsorbed. Each fragment is alone in its cell on a clean face, where a film that grows is crowded and rough. Energies are electronic, with no zero-point energy unless they say so. The slab is Al48Ru36, with its lowest 48 atoms held, in a cell of 1.07 nm² by 27.5 Å, with a dipole correction. Its k-mesh is 2×2 shifted for structures and 3×3 for energies, which are extrapolated from a Gaussian smearing of 0.2 eV. Each energy had a search for lower electronic states. rev-vdW-DF2's also tested for a magnet, and the other methods have spin only where it found one. Wavenumbers are with the slab held still, so by the reduced mass the stretch of a bond to one of its atoms is too low, by up to about half where that atom is much the lighter. Reactants and products are each at their lowest found, and apart, from runs that aren't among those timed here. Atoms count as bonded within 1.22 times the sum of their covalent radii plus 0.1 Å, and hollows of different stacking aren't told apart.", "search": "The learned potential PET-MAD began 64 scans, and refined the lowest, which it also tried at 24 other places. Another learned potential climbed from 32 copies of the lowest tops. A second search began from a low pose of Ru(acac)* that DFT had relaxed. DFT tried 4 of the lowest paths, and a lower one may exist. Moves between sites and conformers are taken to be faster than the step. One calculator jumped between all these structures, which is the likely cause of any warning on its trajectory's energy.", "known_errors": ["Against 15 barriers of small molecules on Ru, Rh, Ir and NiAl, derived from measurements (three are those of functionals that match molecular beams, one of them RPBE), the mean absolute error was 0.41 eV (46% of the mean size) in rev-vdW-DF2, 0.50 (55%) in r²SCAN+rVV10, 0.35 (39%) in optB88-vdW and 0.16 (18%) in RPBE. On average rev-vdW-DF2 put the 7 from the gas 0.56 eV (77%) too low, the 5 splittings on the surface 0.29 eV (31%) too low and the 3 recombinations 0.28 eV (22%) too high. In rev-vdW-DF2, 29 differences between them of over 0.2 eV (0.87 on average) were 58% off, and 86% had the right sign. So rev-vdW-DF2 missed our pass mark (0.2 eV and 25%, with differences under 50% off and 85% right in sign). RPBE met it. Trends between faces are barely tested. No measured case had a halogen, a precursor or a large ligand, or was on Mo or a silicide.", "In all 26 whole reactions that were checked against tabulated enthalpies (of metal halides, carbonyls and RuO₄), all four methods put the way from the gaseous precursor to the film too far uphill, by a mean 1.6 to 1.9 eV a molecule (47% to 57% of the mean size). Their spread doesn't show this error, and how it's shared among the steps is unknown.", "A random 162 steps were searched again on PET-MAD alone, about three times as hard and from another seed. In rev-vdW-DF2 its top was over 0.1 eV lower (about 14% of a typical barrier) in 24, and that much higher in 11. Only 10 of the lower ones were converged saddles that lead to the products, and those were at most 0.5 eV lower.", "As a test of the program alone, VASP made r²SCAN+rVV10 single points on the same structures for 1099 steps of smaller fragments without spin. Its barriers differed from our DFT code's by a mean 0.004 eV (0.6% of their mean size), and by at most 0.03."], "outcome": "On the lowest proposed path DFT couldn't converge this step's saddle, so the barrier is only an estimate, which may be too high or too low. The top is no stationary point: DFT relaxed it with its reacting coordinates held where PET-MAD's path was highest, and with springs on any other bond within the adsorbate that was about to part. ", "reaction_energy_eV": {"rev-vdW-DF2": 0.39, "r²SCAN+rVV10": 0.41, "optB88-vdW": 0.45, "RPBE": 0.39, "range": "0.06 eV, 15% of their mean size (0.06 eV without RPBE)", "signs": "agree"}, "in_rev-vdW-DF2": {"apart": {"Ru(acac)*": "Ru to 4 Al and 1 Ru; O to 1 Al (×2)", "H*": "H to 1 Al", "Ru*": "Ru to 4 Al and 1 Ru", "Hacac*": "O to 1 Al (×2); C to 1 Al"}, "at_the_top": {"bonds_to_the_slab_Å": {"Ru1–Al(s)": [2.46, 2.46, 2.48, 2.48], "Ru1–Ru(s)": [3.0], "O7–Al(s)": [1.89], "O15–Al(s)": [1.86], "H16–Ru(s)": [1.81], "H16–Al(s)": [1.97]}, "own_bonds_Å": {"C2–C6": 1.5, "C6–O7": 1.32, "C6–C8": 1.39, "C8–C10": 1.41, "C10–C11": 1.49, "C10–O15": 1.29}, "bader_charge_e": -3.27, "bader_charges_e": {"Ru1": -2.0, "C2": 0.02, "C6": 0.63, "O7": -1.29, "C8": -0.04, "C10": 0.73, "C11": 0.0, "O15": -1.36}, "work_function_eV": {"clean": 3.36, "with_it": 3.01}, "d_band_centre_of_the_bonded_atoms_when_clean_eV": -1.24, "largest_move_of_a_slab_atom_Å": 0.19, "wavenumbers_cm-1": "399i 22 40 60 110 119 126 127 150 164 181 188 210 232 283 362 404 447 486 526 595 651 780 904 934 986 999 1005 1009 1066 1176 1272 1330 1344 1358 1379 1409 1413 1425 1447 1515 2815 2903 2955 2958 3036 3044 3092"}}, "run_times": ["a search for a fragment's poses with the learned potential PET-MAD (99 atoms): 1,046 s on 16 vCPUs (AMD EPYC).", "a search for a step's saddles with the learned potential PET-MAD, 2 runs (100 atoms): 3,537 to 5,271 s each on 16 vCPUs (AMD EPYC, Intel Xeon).", "rev-vdW-DF2 search for a saddle and its ends in our DFT code, with the learned potential PET-MAD choosing the steps, 3 runs (100 atoms): 2,312 to 12,990 s each on 16 vCPUs (Intel Xeon).", "rev-vdW-DF2 relaxation of a slab in our DFT code (84 atoms): 28 s on 16 vCPUs (AMD EPYC).", "rev-vdW-DF2 single point on a slab in our DFT code, with a search for lower electronic states, 3 runs (84 to 100 atoms): 16 to 570 s each on 16 vCPUs (AMD EPYC, Intel Xeon).", "r²SCAN+rVV10 single point on a slab in our DFT code, with a search for lower electronic states, 2 runs (84 to 100 atoms): 105 to 144 s each on 16 vCPUs (AMD EPYC).", "optB88-vdW single point on a slab in our DFT code, with a search for lower electronic states, 2 runs (84 to 100 atoms): 30 to 51 s each on 16 vCPUs (AMD EPYC).", "RPBE single point on a slab in our DFT code, with a search for lower electronic states, 2 runs (84 to 100 atoms): 25 to 143 s each on 16 vCPUs (AMD EPYC).", "searches for saddles and their ends with a learned potential, and not DFT (100 atoms): 25 s on one shared H100.", "rev-vdW-DF2 relaxation of a held top in our DFT code, with the learned potential PET-MAD choosing the steps (100 atoms): 145 s on 16 vCPUs (AMD EPYC).", "rev-vdW-DF2 force constants of an adsorbate by finite differences in our DFT code, 3 runs (100 atoms): 519 to 739 s each on 16 vCPUs (AMD EPYC)."]}